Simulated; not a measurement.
{"subject": "Diffusion of one Nb adatom on Si(100)-(2×1), with one Cl on each dimer atom", "series": ["Adatoms on Si(100)-(2×1), with one Cl on each dimer atom, in which the adatom changes"], "substrate": "The cell has Cl₈H₁₆Si₅₆ and one adatom, in 10.87 × 10.87 Å at 90°, and is 26.4 Å high. The slab was cut from the bulk crystal, with 7 atomic layers and an H-capped back. The lowest 2 layers and their H are held. Its lattice constants are r²SCAN+rVV10's. The clean slab was relaxed in each semilocal method, also from one random shake, which found nothing lower by over 0.02 eV.", "method": {"r²SCAN+rVV10": "Plane-wave PAW in the DFT code, with a cutoff of 510 eV (the middle of a smooth one), 2 × 2 k-points shifted off Γ, Gaussian smearing of 0.01 eV extrapolated to zero, and a dipole correction. Spin is collinear, with a free moment. Each site and saddle is converged to 0.03 eV/Å on DFT's own forces, and each saddle's DFT curvature along its path is negative or nearly zero, unless a doubt says otherwise. Forces had an SCF tolerance of 1e-6 eV an atom, which is looser than the default. Each energy had the default, and the program's search for lower electronic states.", "rev-vdW-DF2": "Converged in the same way in the same cell, with a cutoff of 510 eV. Its points began at r²SCAN+rVV10's, and it had no search of its own for other sites or paths.", "PBEsol": "Converged in the same way in the same cell, with a cutoff of 510 eV. Its points began at r²SCAN+rVV10's, and it had no search of its own for other sites or paths.", "HSE06+D3(BJ)": "Single points on r²SCAN+rVV10's structures, at 510 eV, with the search for lower electronic states. D3 has its published weights, under which its coefficients can jump along a path, so the barriers are HSE06's without it. Only each route's highest saddle was repeated.", "search": "The learned potential PET-MAD-S v1.6.0 and then PET-OMat-S v1.0.0, corrected to this case's 25 r²SCAN+rVV10 points, proposed the structures. From 14 unlike places it found 3 sites and traced 2 paths between sites. Exchange with the surface's atoms isn't covered. Every energy here is DFT's, but which sites a saddle joins, and the stability of each point in other directions, rest on that corrected potential. Two uncorrected potentials also relaxed starts on and between the surface's caps. DFT tried 1 proposal of theirs, which gave no site under the lowest until then. Further rounds let routes stop at minima beneath the surface that lie above the lowest site, but DFT converged no lower route, so the sites and routes are the earlier rounds'.", "left_out": "The energies have no zero-point or thermal part, and no spin–orbit coupling. The cell is neutral, and the surface has no defects but those named."}, "known_errors": ["Against 87 measured barriers on flat faces, mostly of metals, r²SCAN+rVV10's median error is 26% (0.08 eV), more often too high than too low, which misses our mark of 20%. Between cases that share an adatom or a substrate and differ by over 0.1 eV, it has the right order in 169 of 186 pairs, with a mean error of 47% of the mean difference. The measurements have errors too, and those of different laboratories sometimes differ severalfold. Only 9 of them aren't on metals (Ge(001), Si(001), TiO2(110), graphene), and there the median error is 31% (0.09 eV), or 26% in PBEsol.", "Against 26 measured adsorption energies of metal atoms, nearly all on metals, r²SCAN+rVV10's median error is 26% (0.53 eV; always guessing the measured median gives 15%), and it binds too strongly in 21. That misses our mark of 10%.", "A harder search from other starts, begun on another potential, was made for 19 random cases of this sort (4 slower ones, on the less symmetric faces above all, had not ended, and may do worse). It changed 1 of 18 barriers by over 0.03 eV (+0.12 eV), and 3 more had a value in only one of the searches. Rearranged structures are only met by chance, and it met one over 0.1 eV below the usual search's lowest in 4 of those cases. In one its lowest site was 0.1 eV (3%) lower.", "Thicker or wider slabs of this sort weren't tried with an adatom."], "meanings": "An adsorption energy is from the clean slab and the free atom, and is negative where the atom binds. A barrier for hopping is the highest saddle on the lowest route that was found from the adatom's lowest site to a copy of it, less that site's energy. A structure counts as rearranged, and not as a site, if an atom of the slab has left its place, or if the adatom lies over 2 Å below where it would touch the slab from above (by covalent radii). The capping Cl isn't counted in that height, so a site may lie between the caps or under them. At a site no such Cl has come off the slab.", "doubts": ["Some of these results are doubtful; see the notes after them."], "energies_eV": {"adsorption energy": {"r²SCAN+rVV10": -3.649, "rev-vdW-DF2": -3.844, "PBEsol": -4.521, "HSE06+D3(BJ)": -3.762}, "adsorption energy in the rearranged structure": {"r²SCAN+rVV10": -5.241}}, "not_found": ["r²SCAN+rVV10 has no barrier for hopping in the easiest direction, as the paths that were tried lead down into a rearranged structure."], "agreement_between_methods": ["The adsorption energy spans 0.872 eV among these 4 methods, or 22% of their mean size.", "They agree on the sign of each energy that more than one of them gives."], "sites_and_saddles_in_r²SCAN+rVV10": {"lowest site": {"nearest_neighbours_A": "4 Cl at 2.60, 2 Si at 2.97, 2 Si at 2.98", "height_over_the_clean_slab's_outermost_atom_A": -0.13, "most_displaced_atom_of_the_slab": "Si, by 0.14 Å", "adatom's_Bader_charge_e": 1.1, "adatom's_Hirshfeld_moment_muB": 2.71, "cell's_moment_muB": 4.0, "atoms_around_the_adatom_A": "Nb 0.00 0.00 0.00; Cl -2.60 -0.03 0.14; Cl -0.03 -2.60 0.14; Cl 0.03 2.60 0.14; Cl 2.60 0.03 0.14; Si -2.19 -0.52 -1.94; Si -0.52 -2.19 -1.94; Si 0.52 2.19 -1.94; Si 2.19 0.52 -1.94; Si -1.31 1.31 -3.07; Si 1.31 -1.31 -3.07"}, "rearranged structure": {"energy_over_the_lowest_site_eV": -1.591, "nearest_neighbours_A": "1 Cl at 2.25, 1 Cl at 2.27, 1 Si at 2.52, 1 Si at 2.53", "height_over_the_clean_slab's_outermost_atom_A": -0.32, "most_displaced_atom_of_the_slab": "Cl, by 2.97 Å, with its neighbours 1 Nb at 2.27 Å", "adatom's_Bader_charge_e": 1.51, "adatom's_Hirshfeld_moment_muB": 0.62, "cell's_moment_muB": 1.0, "highest_filled_and_lowest_empty_level_at_the_sampled_k_points_from_the_vacuum_eV": {"r²SCAN+rVV10": [-5.39, -4.75]}, "atoms_around_the_adatom_A": "Nb 0.00 0.00 0.00; Cl 1.61 -1.57 0.03; Cl -0.70 0.88 1.97; Si 0.97 1.70 -1.58; Si -1.70 -0.98 -1.60; Si 0.10 -0.09 -2.89; Si -3.40 0.71 -1.68; Si -0.70 3.42 -1.68; Cl -3.95 1.31 0.22"}}, "clean_surface": {"band_edges_on_a_Γ_centred_2x2_mesh_from_the_vacuum_eV": {"r²SCAN+rVV10": [-6.15, -4.9], "HSE06+D3(BJ)": [-6.49, -4.8]}, "the_same_at_the_k_points_of_the_adatom's_runs,_which_can_miss_the_edges": {"r²SCAN+rVV10": [-6.22, -4.71], "HSE06+D3(BJ)": [-6.55, -4.6]}}, "free_atom": {"moment_muB": {"r²SCAN+rVV10": 5.0, "rev-vdW-DF2": 5.0, "PBEsol": 5.0, "HSE06+D3(BJ)": 5.0}, "has_fractional_occupations_in": ["rev-vdW-DF2", "PBEsol"]}, "notes_on_the_results": {"doubts": ["The search met a structure in which the atom has gone beneath the surface, or displaced or reacted with its atoms, and which is 1.59 eV lower in r²SCAN+rVV10. So any barriers are those of a metastable adatom, and the barrier to that structure, which wasn't calculated, may be lower.", "In r²SCAN+rVV10 the lowest site has partly filled or nearly touching levels, so the energy and moment there may depend on the cell and the k-mesh, and no polaron was sought.", "In HSE06+D3(BJ) the lowest site has partly filled or nearly touching levels, so the energy and moment there may depend on the cell and the k-mesh, and no polaron was sought."]}, "run_times": ["r²SCAN+rVV10 relaxation of a clean slab (80 atoms): 61 s on 16 vCPUs (AMD EPYC).", "search for sites and paths on the learned potential PET-MAD-S v1.6.0 (81 atoms): 153 s on 8 vCPUs (Intel Xeon).", "r²SCAN+rVV10 single points that steer the search in the DFT code, 9 runs (81 atoms): 119 to 466 s each on 16 vCPUs (AMD EPYC, AMD EPYC 9755, Intel Xeon, Intel Xeon 6975P-C, Intel Xeon Platinum 8488C).", "search for sites and paths on the learned potential PET-OMat-S v1.0.0, corrected to the DFT points so far, 5 runs (81 atoms): 112 to 2,061 s each on 8 vCPUs (AMD EPYC, Intel Xeon).", "r²SCAN+rVV10 points that settle a minimum, and its search for lower states, in the DFT code, 3 runs (81 atoms): 208 to 495 s each on 16 vCPUs (AMD EPYC, Intel Xeon).", "search for sites between the caps, on the learned potential PET-MAD-S v1.6.0 (81 atoms): 122 s on 16 vCPUs (AMD EPYC).", "search for sites between the caps, on the learned potential PET-OMat-S v1.0.0 (81 atoms): 47 s on 16 vCPUs (Intel Xeon).", "r²SCAN+rVV10 points that settle a saddle, and its search for lower states, in the DFT code (81 atoms): 168 s on 16 vCPUs (AMD EPYC).", "r²SCAN+rVV10 single point of a clean slab, with the search for lower states, in the DFT code (80 atoms): 48 s on 16 vCPUs (AMD EPYC).", "r²SCAN+rVV10 states of a free atom in the DFT code (1 atoms): 89 s on 8 vCPUs (AMD EPYC).", "r²SCAN+rVV10 single point of a clean slab, for its band edges, in the DFT code (80 atoms): 9 s on one H200.", "rev-vdW-DF2 relaxation of a clean slab, 2 runs (80 atoms): 29 to 65 s each on 16 vCPUs (AMD EPYC).", "rev-vdW-DF2 single point of a clean slab, with the search for lower states, in the DFT code (80 atoms): 61 s on 16 vCPUs (AMD EPYC).", "rev-vdW-DF2 states of a free atom in the DFT code (1 atoms): 48 s on 8 vCPUs (AMD EPYC).", "rev-vdW-DF2 points that settle a minimum, and its search for lower states, in the DFT code (81 atoms): 326 s on 16 vCPUs (Intel Xeon).", "PBEsol relaxation of a clean slab, 2 runs (80 atoms): 17 to 48 s each on 16 vCPUs (AMD EPYC).", "PBEsol single point of a clean slab, with the search for lower states, in the DFT code (80 atoms): 51 s on 16 vCPUs (AMD EPYC).", "PBEsol states of a free atom in the DFT code (1 atoms): 17 s on 8 vCPUs (AMD EPYC).", "PBEsol points that settle a minimum, and its search for lower states, in the DFT code (81 atoms): 255 s on 16 vCPUs (Intel Xeon).", "HSE06+D3(BJ) single point of a clean slab, with the search for lower states, in the DFT code (80 atoms): 27 s on one H200.", "HSE06+D3(BJ) states of a free atom in the DFT code (1 atoms): 251 s on 8 vCPUs (AMD EPYC).", "HSE06+D3(BJ) single point of a clean slab, for its band edges, in the DFT code (80 atoms): 8 s on one H200.", "HSE06+D3(BJ) single points, with the search for lower states, in the DFT code (81 atoms): 30 s on one H100."]}